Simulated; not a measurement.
{"formula": "C12H10N2NiO4", "space_group": "C2/c", "property": "Bader charges", "method": {"name": "r²SCAN+rVV10, with Bader's analysis of the density", "program": "our DFT code", "known_error": "In our tests on over 100 crystals, our DFT code's and VASP's mean charges of an element differed by 0.01 e in the median, and by about 0.3 e at most, in perchlorates, where our DFT code's match a calculation with all the electrons."}, "notes": ["Sites are numbered by element in the order of the structure's list, and are given only where an element's atoms differ by 0.05 e or more.", "A Bader charge is not an oxidation state: in a salt it's usually smaller, and in an alloy it also counts how the atoms share the space.", "Our own script averages the atoms' charges, and gives any maximum of the density on a bond between two like atoms of a non-metal or metalloid to those atoms.", "The remaining notes are on the crystal's structure and ground state.", "Without a U, the gap in r²SCAN+rVV10 of a compound with moments on an open d shell can be several times too narrow.", "r²SCAN+rVV10 can choose the wrong magnetic order, or give one to a crystal that really has none."], "structure": {"cell": {"a": 14.065, "b": 10.445, "c": 8.633, "beta": 89.71}, "sites": [["N", "8f", 0.0907, 0.22, 0.155], ["H", "8f", -0.0071, 0.1702, 0.9893], ["H", "8f", 0.1003, 0.015, 0.8556], ["H", "8f", 0.1971, 0.2614, 0.31], ["H", "8f", 0.1869, 0.3935, 0.8056], ["H", "8f", 0.2354, 0.5178, 0.0394], ["Ni", "4e", 0, 0.3517, 0.25], ["C", "8f", 0.0445, 0.4642, 0.5301], ["C", "8f", 0.0644, 0.1526, 0.0302], ["C", "8f", 0.1246, 0.0666, 0.9568], ["C", "8f", 0.1791, 0.2039, 0.2097], ["C", "8f", 0.2155, 0.0484, 0.0151], ["C", "8f", 0.2432, 0.1187, 0.1439], ["O", "8f", 0.0751, 0.3721, 0.4504], ["O", "8f", 0.0802, 0.4965, 0.1538]], "relaxed_in": "r²SCAN+rVV10", "starting_structure": "a measured one from the Crystallography Open Database"}, "values": {"mean_charges_e": {"N": -1.32, "H": 0.1, "Ni": 1.31, "C": 0.44, "O": -1.24}, "charges_of_unlike_sites_e": {"H1": 0.1, "H2": 0.06, "H3": 0.1, "H4": 0.12, "H5": 0.11, "C1": 1.73, "C2": 0.51, "C3": -0.03, "C4": 0.51, "C5": -0.03, "C6": -0.03}, "mean_basin_volumes_Å3": {"N": 13.1, "H": 6.4, "Ni": 8.8, "C": 10.4, "O": 15.6}}, "ground_state": {"method": "r²SCAN+rVV10", "program": "our DFT code", "energy_above_hull_meV_per_atom": 190, "magnetic_order": "antiferromagnetic"}, "notes_on_the_results": {"notes": ["The basins leave out 10% of the cell, where the density is under 0.001 electrons per bohr³.", "The remaining notes are on the crystal's structure and ground state.", "Its volume ends 6% smaller than in the measured structure from which it began. The calculation leaves out thermal and zero-point expansion."]}, "run_times": {"this_property": ["Our DFT code, r²SCAN+rVV10 single point with Bader charges (58 atoms, 72 k-points, spin-polarised): 4.9 min on 16 vCPUs (Intel Xeon)."]}}